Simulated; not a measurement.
{"formula": "SrZrAs2", "space_group": "R-3m", "property": "surface energy and work function", "of": {"face": "(1 0 -1 4)", "termination": "As, with SrZr at 0.14 Å beneath it as cut"}, "method": {"name": "r²SCAN+rVV10 on a slab", "program": "dft", "known_error": "In our r²SCAN tests, work functions were 0.2 eV too low on average and up to 0.7 (37 faces of 16 crystals), and five elements' mean surface energies within 21% of measurement; compounds' are untested."}, "notes": ["The surface stress is rough: in our test on one face of a metal, it went from 0.8 to 1.9 N/m with the mesh and the thickness.", "The cut breaks 5.9 Sr–As (3.08 Å) and 5.9 Zr–As (2.77 Å) bonds per nm², for the two new faces together.", "The slab is bare and stoichiometric. A learned potential (PET-OMat) chose its cut and starting positions, from which r²SCAN+rVV10 relaxed it. A reconstruction may have been missed, and no other thickness was tried."], "caution": "Some of these results are doubtful; see the notes after them.", "values": {"surface_energy_J_per_m2": 0.72, "work_function_eV": 3.86, "tensile_surface_stress_averaged_over_directions_N_per_m": 1.0, "outer_atoms_move_out_from_slab_middle_A": {"As": 0.04}}, "structure": {"cell": {"a": 4.025, "c": 21.128}, "sites": [["Sr", "3a", 0, 0, 0], ["Zr", "3b", 0, 0, 0.5], ["As", "6c", 0, 0, 0.2379]], "relaxed_in": "r²SCAN+rVV10", "starting_structure": "a calculated one from the Alexandria database", "slab": {"atoms": 20, "thickness_A": 14.5, "surface_cell": {"a": 4.03, "b": 8.44, "gamma": 90.0}}}, "ground_state": {"method": "r²SCAN+rVV10", "program": "dft", "energy_above_hull_meV_per_atom": 0, "magnetic_order": "none"}, "notes_on_the_results": {"notes": ["Those differ slightly, which adds to the error of any difference between the runs, and can by itself fail a check."]}, "run_times": {"this_property": ["The learned potential PET-OMat, first guess at the structure, which DFT may not use (4 atoms): 8 s on 4 vCPUs (AMD EPYC).", "The learned potential PET-OMat, screening and relaxations of candidate slabs, 3 runs (at most 112 atoms): from 19 s (1 face) to 2.4 min (13 faces) on 16 vCPUs, summing to 3.6 min.", "r²SCAN+rVV10 relaxation in a fixed cell, 4 runs (cell with vacuum): from 15 s (20 atoms, 45 k-points, 4 steps) to 3.1 min (40 atoms, 25 k-points, 6 steps) on 16 vCPUs, summing to 4.8 min.", "r²SCAN+rVV10 single point, 5 runs: from 22 s (8 atoms, 1,120 k-points) to 2.2 min (40 atoms, 56 k-points, cell with vacuum) on 16 vCPUs (AMD EPYC), summing to 4.8 min.", "r²SCAN+rVV10 single point (4 atoms, 2,254 k-points): 57 s on 4 vCPUs (Intel Xeon).", "r²SCAN+rVV10 single point (16 atoms, 112 k-points, cell with vacuum): 45 s on 16 vCPUs (AMD EPYC).", "Together these used 3.8 vCPU-hours.", "These runs were for 4 cuts of its faces together."]}}